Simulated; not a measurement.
{"formula": "Sr3Mn2N4", "space_group": "Pnna", "property": "effective masses", "method": {"name": "r²SCAN without spin–orbit coupling or phonons, as the bare bands' conductivity masses, averaged over each edge's carriers at 300 K", "program": "The DFT code and BoltzTraP2 26.3.1"}, "notes": ["A carrier's mass is the harmonic mean over directions.", "The distance to the next band is the least at one k-point, among the states within 0.1 eV of the edge.", "The masses are averaged over magnetic domains.", "The moments are held in their order, which a real crystal may have lost at 300 K. Another order, even of nearly the same energy, can halve or double a heavy mass.", "The remaining notes are on the crystal's structure and ground state.", "r²SCAN can choose the wrong magnetic order, or give one to a crystal that really has none."], "caution": "Some of these results are doubtful; see the notes after them.", "values": {"electron_mass_mₑ": 4.5, "electron_masses_by_direction_mₑ": {"along c": 3.3, "along a": 4.8, "along b": 6.0}, "electron_density_of_states_mass_mₑ": 6.6, "effective_density_of_conduction_states_at_300_K_per_cm3": 4.2e+20, "distance_to_the_next_conduction_band_of_its_spin_eV": 0.0, "hole_mass_mₑ": 1.6, "hole_masses_by_direction_mₑ": {"along b": 1.0, "along c": 1.8, "along a": 3.1}, "hole_density_of_states_mass_mₑ": 1.6, "effective_density_of_valence_states_at_300_K_per_cm3": 5.2e+19, "distance_to_the_next_valence_band_of_its_spin_eV": 0.11}, "structure": {"cell": {"a": 5.852, "b": 10.029, "c": 9.561}, "sites": [["Sr", "4c", 0.25, 0, 0.0993], ["Sr", "8e", 0.1075, 0.1581, 0.4151], ["Mn", "4c", 0.25, 0, 0.7659], ["Mn", "4d", 0.6323, 0.25, 0.25], ["N", "8e", 0.0138, 0.0818, 0.666], ["N", "8e", 0.1397, 0.6382, 0.6304]], "relaxed_in": "r²SCAN", "starting_structure": "a calculated one from the Materials Project"}, "ground_state": {"method": "r²SCAN", "program": "dft", "energy_above_hull_meV_per_atom": 9, "magnetic_order": "antiferromagnetic"}, "notes_on_the_results": {"notes": ["Two bands of one spin meet at the conduction bottom, to within 5 meV.", "The gap of these bands, 0.50 eV, is well under HSE06's, 1.36, but HSE06 can overstate the gaps of such compounds, so either may be the nearer.", "The real crystal may be a metal, without these band edges.", "The magnetic cell is twice as large as the crystal's primitive cell. That folds the bands, so the next band can be the same one, brought from another wavevector.", "The remaining notes are on the crystal's structure and ground state.", "Without a U, the gap in r²SCAN of a compound with moments on an open d shell can be several times too narrow."], "on_the_method": {"known_error": "We have no test on magnets or on bands as narrow as its electrons', whose masses depend strongly on the functional, and whose real carriers often hop as small polarons."}}, "run_times": {"this_property": ["r²SCAN single point with band energies, 10 runs (72 atoms, 96 k-points, spin-polarised): from 95 s (bands at 1 k-point) to 10 min (bands at 160 k-points) on 16 vCPUs (AMD EPYC), summing to 62 min.", "BoltzTraP2, band interpolation and Boltzmann transport (72 atoms, 32 bands, 390 irreducible k-points): 21 s on 4 vCPUs (AMD EPYC).", "Together these used 16 vCPU-hours."]}}